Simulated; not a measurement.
{"material": "GaN with Lu on 16.7% of the cation sites, as a (0001) film at -3% biaxial strain", "series": ["GaN with 8 X on cation sites, in a cell of 48 formula units, as a film at -3% strain: the element X changes", "GaN with n Lu on cation sites, in a cell of 48 formula units, as a film at -3% strain: the number n changes", "GaN with 8 Lu on cation sites, in a cell of 48 formula units, as a film: the strain changes"], "method": "Plane-wave PAW DFT in our DFT code, with static nuclei, in a neutral periodic cell of 48 formula units, Ga40Lu8N48. Structures were searched with the learned potential PET-MAD, which also proposed the steps, and relaxed on r²SCAN+rVV10's forces at the k-point (¼, ¼, ¼). Values in r²SCAN, PBEsol and LDA are each relaxed again in that functional, on its own lattice, and HSE06's are single points on the r²SCAN+rVV10 structures. Energies, gaps and charges are taken on four k-points that include Γ, after a search for lower electronic states, which also tries spin in the main method, and in the others if the gap is narrow. A gap is between the last filled and the first empty level there, a defect's included. The smooth cutoff is centred at 570 eV, or 510 eV in HSE06. The film is a bulk cell with no surfaces, whose plane is held at this strain from the same composition's stress-free wurtzite phase (positive is tensile). Its height is free. The cations are in one fixed quasi-random arrangement. Coordinations are Hoppe's effective ones, with their weighted bond lengths. The layered structure is the wurtzite's own cell, relaxed with each column's mean buckling held at zero, so it needn't be a minimum. Two cells' levels are lined up by the mean electrostatic potential at their N atoms. There is no vibrational, surface or interface energy.", "known_errors": ["The checks against measurements give mean differences, for r²SCAN+rVV10 unless another method is named. Our marks were set beforehand. A value's is in brackets, and changes between compositions or stresses have to be within 50% of their size, with 80% going the right way.", "The lattice constant a, against AlScN and GaScN films: 0.8% off on 13 values (mark 1%); the changes are 31% off; 9 of 9 go the right way. This met our marks.", "The ratio c/a, against AlScN, AlBN, GaScN and ZnMgO films: 0.9% off on 20 values (mark 1.5%); the changes are 33% off; 12 of 12 go the right way. This met our marks.", "The HSE06 gap, against AlScN, AlBN, AlYN and ZnMgO films: 12% off on 13 values (mark 10%); the changes are 39% off; 7 of 8 go the right way. This missed our marks.", "The dopant's share past which rock salt is lower than wurtzite, against where it first appears in films: 33% off on 4 values (mark 25%). This missed our marks. It's 49% against 35 to 40% in AlScN, 37% against 58% in ZnMgO, and 19% against 30% in AlCrN.", "Other dopants weren't checked, nor the effects of vacancies or strain.", "VASP's r²SCAN+rVV10 differs by 1% on 7 energies (of 339 meV per formula unit on average).", "In undoped crystals, on 33 energies (of 350 meV per formula unit on average), the differences from the RPA are 3% for r²SCAN+rVV10, 5% for r²SCAN, 9% for PBEsol, 6% for LDA and 4% for HSE06.", "A doped cell's stress-free phases are searched twice, the second time harder. So a lower form may remain.", "Another quasi-random arrangement of the dopants changed 36 energies between phases by 5% on average, and 27 meV per formula unit at most."], "energy_over_the_wurtzite_phase_meV_per_formula_unit": {"layered hexagonal (held flat)": {"r²SCAN+rVV10": 578.3, "r²SCAN": 554.9, "PBEsol": 544.9, "LDA": 578.2, "HSE06": 555.6, "methods_agree_on_the_sign": "yes"}}, "lowest_of_these": {"r²SCAN+rVV10": "wurtzite", "r²SCAN": "wurtzite", "PBEsol": "wurtzite", "LDA": "wurtzite", "HSE06": "wurtzite"}, "changes": {"from": "GaN with Lu on 16.7% of the cation sites, as a (0001) film at 0% biaxial strain", "the layered hexagonal (held flat) phase's energy over the wurtzite phase's, in meV per formula unit": {"r²SCAN+rVV10": 123.0, "r²SCAN": 104.4, "PBEsol": 113.7, "LDA": 125.6, "HSE06": 93.2, "methods_agree_on_the_sign": "yes"}, "the wurtzite phase's gap, in eV": {"r²SCAN+rVV10": 0.16, "r²SCAN": 0.16, "PBEsol": 0.13, "LDA": 0.12, "HSE06": 0.18, "methods_agree_on_the_sign": "yes"}, "the wurtzite phase's last filled and first empty levels, in eV": {"HSE06": [-0.03, 0.15]}}, "phases": {"wurtzite": {"search": "PET-MAD relaxed 17 starts, of which 17 kept this phase, and r²SCAN+rVV10 refined 1.", "r²SCAN+rVV10": {"a_A": 3.167, "c_A": 5.35, "c_over_a": 1.689, "mean_u": 0.3709, "least_and_most_buckling_of_a_column_A": [0.48, 0.77], "volume_per_cation_site_A3": 23.24, "by_element": {"Ga": {"coordination": 4.0, "bond_A": 1.932, "bader_charge_e": 1.65}, "Lu": {"coordination": 4.0, "bond_A": 2.129, "bader_charge_e": 1.93}, "N": {"coordination": 3.8, "bond_A": 1.95, "bader_charge_e": -1.7}}, "mean_stress_in_the_plane_GPa": -11.5}, "r²SCAN": {"a_A": 3.174, "c_A": 5.36}, "PBEsol": {"a_A": 3.171, "c_A": 5.359}, "LDA": {"a_A": 3.141, "c_A": 5.313}, "gap_eV": {"r²SCAN+rVV10": 2.58, "r²SCAN": 2.58, "PBEsol": 2.11, "LDA": 2.33, "HSE06": 3.44}}, "layered hexagonal (held flat)": {"r²SCAN+rVV10": {"a_A": 3.167, "c_A": 5.822, "c_over_a": 1.838, "mean_u": 0.5, "least_and_most_buckling_of_a_column_A": [0.0, 0.0], "volume_per_cation_site_A3": 25.29, "by_element": {"Ga": {"coordination": 3.2, "bond_A": 1.857, "bader_charge_e": 1.62}, "Lu": {"coordination": 4.0, "bond_A": 2.157, "bader_charge_e": 1.98}, "N": {"coordination": 3.0, "bond_A": 1.878, "bader_charge_e": -1.68}}, "mean_stress_in_the_plane_GPa": -14.1}, "r²SCAN": {"a_A": 3.174, "c_A": 5.915}, "PBEsol": {"a_A": 3.171, "c_A": 5.836}, "LDA": {"a_A": 3.141, "c_A": 5.751}, "gap_eV": {"r²SCAN+rVV10": 1.65, "r²SCAN": 1.67, "PBEsol": 1.27, "LDA": 1.42, "HSE06": 2.44}, "last_filled_and_first_empty_levels'_shifts_from_the_wurtzite_phase_eV": {"HSE06": [0.34, -0.66]}}}, "r²SCAN+rVV10_structure_of_the_wurtzite_phase": {"cell_A": [[9.502, 0.0, 0.0], [0.0, 10.972, 0.0], [0.0, 0.0, 10.699]], "fractional_positions": {"Ga": "0.0008 0.0007 0.9986; 0.1635 0.2478 0.9981; 0.9981 0.1635 0.2473; 0.1625 0.4100 0.2467; 0.9955 0.0001 0.4985; 0.1591 0.2501 0.4970; 0.9984 0.1666 0.7486; 0.1639 0.4115 0.7528; 0.0047 0.5024 0.9955; 0.1591 0.7540 0.0027; 0.0008 0.6715 0.2481; 0.1610 0.9234 0.2462; 0.9967 0.5007 0.5053; 0.1579 0.7547 0.4980; 0.9979 0.6672 0.7484; 0.1583 0.9197 0.7530; 0.3297 0.9996 0.9987; 0.4991 0.2505 0.0043; 0.3300 0.1711 0.2444; 0.5064 0.4063 0.2471; 0.5046 0.2463 0.4928; 0.3298 0.1623 0.7519; 0.3295 0.4926 0.0114; 0.5003 0.7509 0.9988; 0.5002 0.9243 0.2520; 0.5050 0.7528 0.5067; 0.5014 0.9195 0.7501; 0.8337 0.2519 0.9930; 0.6699 0.1630 0.2541; 0.6728 0.9977 0.4989; 0.8341 0.2492 0.5048; 0.6683 0.1636 0.7427; 0.8389 0.4178 0.7510; 0.6670 0.5010 0.9989; 0.8396 0.7496 0.9946; 0.8388 0.9182 0.2527; 0.6724 0.4995 0.5089; 0.8353 0.7491 0.5055; 0.6725 0.6707 0.7503; 0.8382 0.9158 0.7460", "Lu": "0.3320 0.0039 0.4999; 0.5054 0.4038 0.7563; 0.3287 0.6700 0.2401; 0.3317 0.4946 0.4921; 0.3279 0.6721 0.7602; 0.6681 0.0027 0.0005; 0.8409 0.4128 0.2524; 0.6696 0.6732 0.2540", "N": "0.9976 0.0031 0.1818; 0.1605 0.2467 0.1806; 0.9957 0.1645 0.4331; 0.1435 0.4096 0.4269; 0.9986 0.0041 0.6821; 0.1649 0.2470 0.6837; 0.9988 0.1657 0.9317; 0.1665 0.4129 0.9362; 0.0163 0.5107 0.1758; 0.1501 0.7644 0.1804; 0.9968 0.6639 0.4339; 0.1512 0.9152 0.4266; 0.0040 0.5004 0.6888; 0.1496 0.7603 0.6793; 0.0029 0.6656 0.9304; 0.1645 0.9178 0.9363; 0.3314 0.0039 0.1861; 0.5041 0.2408 0.1858; 0.3300 0.1851 0.4246; 0.5222 0.4094 0.4302; 0.3284 0.9962 0.7006; 0.4968 0.2268 0.6723; 0.3329 0.1677 0.9370; 0.4971 0.4174 0.9549; 0.3347 0.4791 0.1940; 0.5026 0.7694 0.1751; 0.3326 0.6828 0.4440; 0.5138 0.9127 0.4329; 0.3254 0.4929 0.6904; 0.5121 0.7568 0.6868; 0.3285 0.6623 0.9657; 0.4870 0.9115 0.9298; 0.6706 0.9993 0.2014; 0.8322 0.2352 0.1748; 0.6723 0.1638 0.4371; 0.8341 0.4153 0.4540; 0.6709 0.9977 0.6855; 0.8338 0.2511 0.6874; 0.6636 0.1833 0.9232; 0.8364 0.4197 0.9362; 0.6600 0.4962 0.1776; 0.8466 0.7590 0.1760; 0.6684 0.6649 0.4549; 0.8353 0.9125 0.4370; 0.6791 0.5062 0.6898; 0.8365 0.7511 0.6868; 0.6681 0.6682 0.9357; 0.8469 0.9113 0.9264"}}, "run_times": ["one phase's search with PET-MAD, and its r²SCAN+rVV10 relaxations in our DFT code (96 atoms): 163 s on 4 vCPUs (AMD EPYC).", "one phase's search with PET-MAD, and its r²SCAN+rVV10 relaxations in our DFT code (96 atoms): 118 s on 8 vCPUs (AMD EPYC).", "one phase's r²SCAN+rVV10 relaxations in our DFT code as a clamped film, with starts and steps from PET-MAD (96 atoms): 147 s on 8 vCPUs (Intel Xeon).", "one route's r²SCAN+rVV10 relaxations and elastic bands in our DFT code, with starts and steps from PET-MAD (96 atoms): 4,580 s on 8 vCPUs (Intel Xeon).", "r²SCAN+rVV10 single points in our DFT code, with a search for lower electronic states and Bader charges (96 atoms): 1,212 s on 8 vCPUs (Intel Xeon).", "the phases, bands and saddle relaxed again in r²SCAN, in our DFT code, with steps from PET-MAD (96 atoms): 1,304 s on 8 vCPUs (Intel Xeon).", "r²SCAN single points in our DFT code, with a search for lower electronic states (96 atoms): 259 s on 8 vCPUs (Intel Xeon).", "the phases, bands and saddle relaxed again in PBEsol, in our DFT code, with steps from PET-MAD (96 atoms): 881 s on 8 vCPUs (Intel Xeon).", "PBEsol single points in our DFT code, with a search for lower electronic states (96 atoms): 140 s on 8 vCPUs (Intel Xeon).", "the phases, bands and saddle relaxed again in LDA, in our DFT code, with steps from PET-MAD (96 atoms): 1,273 s on 8 vCPUs (Intel Xeon).", "LDA single points in our DFT code, with a search for lower electronic states (96 atoms): 223 s on 8 vCPUs (Intel Xeon).", "HSE06 single points in our DFT code, with a search for lower electronic states (96 atoms): 34 s on one H100."]}